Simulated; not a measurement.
{"formula": "MnAl2Se2S2", "space_group": "C2", "property": "electronic permittivity and Born charges", "method": {"name": "HSE06 perturbation theory, with the ions held, on the structure from r²SCAN, in its magnetic order and averaged over that order's domains", "program": "dft", "known_error": "In our tests of HSE06 on 15 magnetic insulators, beside four in which it gave no value or didn't finish, the electronic permittivity was typically 6% from the measured one, and no crystal's mean error was much over 10%, except in two compounds of Eu, whose values were 20 and 51% too high."}, "notes": ["The indices and the reflectance, at normal incidence, hold well below the gap and above the vibrations, and the polarisability is by Clausius and Mossotti's relation. A single permittivity is a mean over directions, and the single index and the reflectance follow from the mean electronic permittivity. The principal indices are listed lowest first, and the birefringence is their spread.", "Tensors have x along a and y in the plane of a and b, and a Born tensor is that of the atom at its site's listed position, with a row for each direction of the field. An element's sites are numbered in the structure's order.", "The structure's stability wasn't tested in HSE06.", "The remaining notes are on the crystal's structure and ground state.", "r²SCAN can choose the wrong magnetic order, or give one to a crystal that really has none."], "caution": "The crystal's structure or ground state is in some doubt; see the notes after the results.", "values": {"electronic_permittivity": 4.89, "refractive_index": 2.21, "principal_refractive_indices": [2.203, 2.206, 2.222], "birefringence": 0.019, "reflectance_below_the_gap": 0.142, "electronic_polarisability_Å3_per_formula_unit": 22.1, "electronic_permittivity_tensor": [[4.86, 0, 0.03], [0, 4.87, 0], [0.03, 0, 4.93]], "born_charges_e": [{"site": "Mn", "mean": 1.96, "tensor": [[2.1, 0, -0.12], [0, 1.67, 0], [0.32, 0, 2.1]]}, {"site": "Al1", "mean": 2.57, "tensor": [[2.6, 0, 0.37], [0, 2.41, 0], [-0.45, 0, 2.7]]}, {"site": "Al2", "mean": 2.52, "tensor": [[2.34, 0, -0.12], [0, 2.95, 0], [0.16, 0, 2.28]]}, {"site": "Se", "mean": -1.63, "tensor": [[-1.28, -0.59, -0.14], [-0.49, -1.62, -0.08], [-0.12, -0.06, -2.0]]}, {"site": "S", "mean": -1.89, "tensor": [[-2.24, 0.14, 0.08], [0.18, -1.89, -0.59], [0.1, -0.56, -1.54]]}]}, "structure": {"cell": {"a": 7.838, "b": 10.487, "c": 5.538, "beta": 133.85}, "sites": [["Mn", "2a", 0, 0, 0], ["Al", "2a", 0, 0.5057, 0], ["Al", "2b", 0, 0.2635, 0.5], ["Se", "4c", 0.2343, 0.6416, 0.4818], ["S", "4c", 0.2249, 0.3796, 0.9786]], "relaxed_in": "r²SCAN", "starting_structure": "a calculated one from the Open Quantum Materials Database"}, "ground_state": {"method": "r²SCAN", "program": "dft", "energy_above_hull_meV_per_atom": 5, "magnetic_order": "antiferromagnetic"}, "notes_on_the_results": {"notes": ["The remaining notes are on the crystal's structure and ground state.", "Without a U, the gap in r²SCAN of a compound with moments on an open d shell can be several times too narrow."]}, "run_times": {"this_property": ["HSE06 single point (14 atoms, 18 k-points, spin-polarised): 29 s on 16 vCPUs (AMD EPYC).", "HSE06 DFPT permittivity and Born charges with their ground state (14 atoms, 18 k-points, further k-points of its own for the field's response, spin-polarised): 4.9 min on 32 vCPUs (AMD EPYC).", "Together these used 2.7 vCPU-hours."]}}